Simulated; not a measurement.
{"formula": "SrZr6O2F22", "space_group": "P6_3mc", "property": "point defect", "of": {"defect": "La on Sr's site"}, "method": {"name": "r²SCAN supercell at one k-point, searched from several starting structures in PBEsol, corrected for its size, and set against HSE06's band edges", "program": "VASP 6.6.1, with our DFT code for the band edges and the permittivity, and pydefect 0.10.1 for the correction"}, "notes": ["Charges from +1 to −1 were calculated, in a supercell of 186 atoms whose images lie 13.0 Å apart. There, at one mean-value k-point, away from Γ, VASP relaxed ten defect structures with PBEsol, and then, with r²SCAN, the best at each charge that the defect held. A relaxation stops, often at its first step in the second functional, once it is predicted to gain under 4 meV more in the first or 8 meV in the second, and that gain is counted. One that runs out of steps may have up to 50 meV left. The size correction (after Kumagai and Oba) uses a static permittivity of 11 to 32 by axis.", "Only the nearest neighbours are listed, so longer bonds may be left out.", "The remaining notes are on the crystal's structure and ground state.", "The gap of a halide in r²SCAN is typically 25 to 35% too narrow, by our tests."], "caution": "Some of these results are doubtful; see the notes after them.", "values": {"stable_charges": null, "transition_levels": null, "formation_energy_with_fermi_level_at_valence_band_top_eV": null, "formation_energy_with_fermi_level_in_mid_gap_eV": null}, "structure": {"cell": {"a": 7.51, "c": 15.03}, "sites": [["Sr", "2b", "1/3", "2/3", 0.0069], ["Zr", "6c", 0.1731, 0.8269, 0.3751], ["Zr", "6c", 0.1791, 0.8209, 0.652], ["O", "2b", "1/3", "2/3", 0.3535], ["O", "2b", "1/3", "2/3", 0.6772], ["F", "2a", 0, 0, 0.3074], ["F", "6c", 0.1135, 0.8865, 0.118], ["F", "6c", 0.1244, 0.8756, 0.9275], ["F", "6c", 0.1971, 0.8029, 0.5148], ["F", "6c", 0.4918, 0.5082, 0.1143], ["F", "6c", 0.493, 0.507, 0.9114], ["F", "12d", 0.0019, 0.331, 0.7635]], "relaxed_in": "r²SCAN", "starting_structure": "a guess, made by putting other elements into another crystal's structure, and relaxing or resizing it with learned potentials"}, "ground_state": {"method": "r²SCAN", "program": "our DFT code", "energy_above_hull_meV_per_atom": 0, "magnetic_order": "none"}, "notes_on_the_results": {"notes": ["The perfect crystal gains by a distortion that a defect or a carrier set off in another calculation, so it is probably unstable at 0 K, and these numbers are for the undistorted form.", "The band edges are HSE06's, by our DFT code, 6.8 eV apart. Aligned by the mean electrostatic potential, HSE06's valence-band top lies 0.80 eV below r²SCAN's, and its conduction-band bottom 0.49 eV above r²SCAN's, whose gap is 5.48 eV with the supercell's settings. Unless it is said below, a deep level stays put while those edges move, so its depth changes by that edge's shift.", "The defect's levels aren't settled, since at a charge of 0 and −1 a run didn't finish or didn't settle.", "The study goes on without counting those runs of the defect, so none of the numbers below is settled. That leaves no calculated state at a charge of −1, though one there may be stable. It may lie far lower, so any formation energy below may be far too high, and any charge beyond those that were calculated is a guess. As the Fermi level rises through the gap, the defect's charge goes from +1 to 0. (+1/0) lies 4.71 eV above the valence-band top and 2.07 eV below the conduction-band bottom: its electron traps itself on a single La (one with 9 F neighbours). That comes from the closed shell's own orbital, counted from the band edge, which avoids the self-interaction that spreads such a carrier. This level moves with that edge, so HSE06's shift is no part of its depth.", "At a charge of +1, it has 9 F at 2.41 to 2.97 Å, where Sr had 9 F at 2.53 to 2.97 Å. At a charge of 0 the defect has the trapped electron. 100% of its orbital is on one La. The La's 9 bonds to F, of 2.41 to 2.97 Å, lengthen by between 0.02 and 0.22 Å.", "Formation energy, not settled: −2.13 eV with the Fermi level in mid-gap (−5.52 eV at the valence-band top and −0.81 eV at the conduction-band bottom), under the conditions of growth that favour the defect most, with chemical potentials, counted from the elements at 0 K, of −3.16 eV for La and −3.55 eV for Sr, in equilibrium with solid ZrF₄ from the Materials Project, solid LaF₃ from the Materials Project, solid ZrO (structure by analogy) and solid ZrO₂ from the Materials Project. Where the energy is below zero, the defect would form until it had moved the Fermi level.", "At a charge of 0 the defect can capture a hole from the valence-band top, which frees 4.71 eV. Its luminescence isn't settled, since its levels aren't, so these numbers are only for information. The atoms then move, by 3.0 amu^½ Å in mass-weighted distance, and give 1.46 eV to phonons, so the emission peaks at 3.25 eV. Of that relaxation, 0.46 eV is the correction for the cell's size, mostly for the ions' polarisation beyond it. The motion and its forces are only those within the cell. By the forces that set off that motion, the phonons' mean energy is 49 meV, and so the Huang–Rhys factor is 29. That makes the band 0.63 eV wide at half its height in the cold, and 0.73 eV at 300 K. The two states' parabolas cross 1.8 eV up, which is the classical barrier to capture without light. Any error in HSE06's gap passes into these energies.", "At a charge of 0 and −1 at least one starting structure didn't settle, or rearranged the whole cell, and is left out. Where La has a partly filled d or f shell, its levels are less sure, since r²SCAN misplaces such a shell. At a charge of −1 the extra electrons spread widely from each of the search's usual starting structures that settled in PBEsol, whose conduction band lies too low. A DX centre isn't ruled out."], "on_the_method": {"known_error": "Twenty donors' levels were 0.15 eV from measured ones on average, but the seven deeper than 0.1 eV were 0.4 off and the worst 1.4; formation energies were 0.5 eV off for Schottky and Frenkel pairs, nearly all in halides, and a like calculation of neutral oxygen vacancies was 0.8 eV off."}}, "run_times": {"this_property": ["Our DFT code, r²SCAN single point (62 atoms, 18 k-points): 38 s on 4 vCPUs (AMD EPYC).", "Our DFT code, HSE06 single point with band energies (62 atoms, 18 k-points, bands at 1 k-point): 3.6 min on 32 vCPUs (AMD EPYC).", "Our DFT code, r²SCAN single point with band energies (62 atoms, 32 k-points, bands at 4 k-points): 21 s on 16 vCPUs (AMD EPYC).", "Our DFT code, r²SCAN DFPT Γ-point phonons, permittivity and Born charges with their ground state (62 atoms, 18 k-points, further k-points of its own for the field's response): 4.3 min on 16 vCPUs (AMD EPYC).", "pydefect, finite-size charge corrections, 13 runs: 2 to 4 s each on 4 vCPUs, summing to 36 s.", "Its runs, timed or not, include those on the perfect crystal, and any on an element, but not those behind its hull of competing phases."]}}